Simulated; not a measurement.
{"material": "amorphous SiO₂/largely crystalline HfO₂ with an oxide layer of 50% In and 50% Sr", "family": "dipole layers between amorphous silica and largely crystalline hafnia", "design": {"dopant": "Sr", "codopant": "In", "share": 50}, "added_cations_1e14_per_cm2": {"In": 3.63, "Sr": 3.63}, "method": "Learned potentials made this structure. NEP89 quenched the two films, and PET-MAD relaxed them, and then, with every mass set to 25 u, melted the middle of the stack at 5000 K, held it at 3200 K for 4.5 ps, cooled it to 1400 K in 9 ps and then to 100 K, and relaxed it. r²SCAN at 500 eV (PAW, Γ point, dipole correction) then relaxed it for up to 12 steps, towards 0.12 eV/Å. Atoms tagged 0 stayed where the potentials put them, and those tagged 2 moved as one body. The undoped stacks' and crystalline oxides' values were calculated beforehand in the DFT code, with the same PAW files. A threshold shift is the vacuum step of a blank, which is the same stack with a layer of HfO₂, less this stack's.", "check_against_measurements": "This method missed its check: for six elements, differences between mean shifts were 0.32 V off, where 0.25 was allowed and predicting no change gives 0.44. That supports a large change's direction, and not its size. The other quantities are unchecked. No measured shift was compared for In. Measured with Sr alone, in other stacks: the most negative of five caps of unknown dose (Kirsch et al., Applied Physics Letters, 2008), whose shifts were 0.25 to 0.6 V in size (Sivasubramani et al., VLSI Symposium 2007).", "limits": "There is no silicon channel, gate metal or fixed charge, and the layer was put at the interface by hand. The potentials have no explicit long-range electrostatics. PET-MAD's energies favour large dipoles more than r²SCAN's do, so it probably exaggerates differences between layers. The slab's free faces can set its gap. The melt's height is fixed by an assumed volume for each oxide, which the added thickness mostly repeats.", "note": "This is one small glass. Its step scatters from glass to glass by 0.6 to 1.2 V, depending on the layer, so only the mean of many is a prediction. A state's shares are as the DFT code divides it among the atoms, and another division would give other shares.", "zero_of_the_shifts": "The blank only adds HfO₂ to HfO₂, which should shift nothing, yet its vacuum step lies 0.26 ± 0.05 V from that of the stack with no layer, for an unknown cause. So the zero of these shifts is unsure by about that much, and those from the blank were mostly more negative than the measured ones.", "threshold_shift_of_all_cells_V": {"mean": -0.814, "standard_error": 0.07, "cells": 127, "mean_from_the_stack_with_no_layer": -0.549}, "r2SCAN": {"vacuum_step_hafnia_less_silica_eV": -0.918, "slab_gap_eV": 3.245, "highest_filled_state_shares": {"Si": 0.04, "O": 0.94, "Hf": 0.0, "Sr": 0.01, "In": 0.0}, "lowest_empty_state_shares": {"Si": 0.02, "O": 0.57, "Hf": 0.08, "Sr": 0.05, "In": 0.28}, "threshold_shift_V": -1.387, "largest_force_left_eV_per_angstrom": 0.362, "dopants": {"In": {"effective_coordination_number": 4.99, "oxygen_bond_angstrom": 2.141, "share_of_its_oxygens_on_Si": 0.41, "share_of_its_oxygens_on_Hf": 0.59}, "Sr": {"effective_coordination_number": 5.24, "oxygen_bond_angstrom": 2.557, "share_of_its_oxygens_on_Si": 0.7, "share_of_its_oxygens_on_Hf": 0.43}}, "Si_O_Si_bridges": 40, "oxygens_on_one_Si": 16, "O_O_bonds": 0}, "structure_from_the_learned_potentials": {"cell_angstrom": [10.5, 10.5, 29.0], "elements": "Si O Si Si Si O O Si O O Si O O O O O Si O Si O O O O Si O Si Si O O O O Si O O O Si Si Si O O O Si Si Si Si O Si O O O O O O Si O O Si O O O O O O O O O Si O O Si O O Hf Hf O O O O Hf O Hf O O O O O O O Hf O O O O Hf Hf O O O Hf Hf O O Hf Hf O O O Hf O O O O O O O Hf Hf O Hf O O O O O O O O Hf O Hf O Hf Hf O O Hf O Hf O Hf O Hf Hf O O O Sr Sr O O Sr O O In Sr In In O O O O In", "tags": "000101000001100001110101011000110100001110110110101011000011010011101011212221211122111211212222122122212211221122212211112211121211211221221111111111111111111111", "positions_angstrom": [[4.517, 4.554, 6.249], [3.075, 4.313, 6.942], [4.161, 9.939, 6.266], [4.36, 3.765, 13.112], [8.043, 7.101, 6.332], [0.786, 1.759, 13.765], [4.951, 3.144, 5.592], [3.866, 0.668, 8.747], [1.1, 3.578, 8.609], [8.564, 9.489, 8.697], [5.426, 1.963, 6.609], [7.698, 10.079, 11.204], [7.621, 8.627, 13.408], [9.339, 2.092, 8.337], [1.422, 2.11, 6.502], [8.844, 5.83, 5.735], [1.598, 0.598, 7.082], [3.422, 3.217, 15.937], [0.237, 0.244, 13.804], [6.428, 0.403, 9.133], [9.036, 8.365, 6.394], [9.698, 4.84, 12.875], [6.899, 2.22, 7.175], [7.221, 8.084, 14.919], [2.257, 0.732, 8.561], [5.056, 5.704, 11.13], [7.236, 9.678, 9.654], [7.51, 6.721, 7.829], [4.508, 1.939, 7.963], [8.569, 0.456, 6.44], [6.022, 6.408, 12.176], [10.27, 6.423, 12.843], [5.689, 4.797, 7.356], [5.736, 3.227, 13.794], [2.621, 10.382, 6.047], [6.006, 6.187, 8.128], [9.541, 4.578, 6.451], [8.461, 1.982, 6.956], [4.018, 1.01, 10.301], [5.612, 5.711, 9.616], [6.644, 8.181, 9.86], [9.264, 9.726, 7.23], [7.117, 2.35, 13.878], [2.991, 6.478, 12.7], [1.624, 3.633, 7.056], [9.943, 3.319, 10.606], [7.884, 10.129, 12.77], [5.227, 0.574, 5.794], [3.264, 2.6, 13.089], [0.638, 4.596, 6.191], [8.064, 2.864, 12.593], [5.017, 7.252, 7.407], [9.438, 0.072, 12.885], [2.5, 8.998, 14.065], [9.304, 4.631, 8.084], [4.519, 5.859, 5.258], [5.155, 7.275, 5.781], [0.322, 10.137, 7.275], [8.816, 0.747, 18.129], [0.04, 10.211, 15.269], [6.736, 7.377, 5.397], [7.194, 6.576, 15.671], [4.384, 8.617, 5.359], [4.37, 9.854, 7.906], [9.793, 7.019, 14.26], [4.813, 4.099, 11.537], [8.875, 3.998, 11.735], [8.979, 3.137, 5.934], [3.412, 7.98, 13.181], [10.008, 3.449, 8.969], [3.538, 6.303, 11.189], [7.888, 4.817, 10.802], [3.758, 2.942, 22.222], [2.007, 4.713, 19.781], [9.001, 1.532, 21.737], [3.76, 1.57, 23.696], [2.011, 4.06, 21.92], [2.127, 6.497, 18.623], [0.259, 2.946, 22.217], [7.278, 3.669, 20.159], [5.54, 10.09, 19.776], [0.082, 6.418, 16.717], [5.507, 1.532, 21.736], [3.756, 6.83, 23.667], [7.289, 9.169, 20.215], [0.33, 8.569, 20.068], [5.89, 0.675, 16.488], [2.013, 9.317, 21.908], [5.457, 4.255, 19.549], [3.762, 3.048, 19.962], [7.259, 4.391, 23.741], [1.805, 1.101, 17.241], [3.755, 4.388, 23.742], [0.262, 8.2, 22.188], [5.507, 5.538, 23.306], [9.007, 4.057, 21.925], [1.812, 3.796, 18.055], [3.764, 9.626, 23.726], [9.011, 0.276, 23.314], [0.077, 7.07, 18.646], [5.506, 4.058, 21.93], [0.261, 4.39, 23.735], [7.261, 8.197, 22.192], [4.681, 9.595, 16.482], [0.258, 6.83, 23.66], [5.504, 6.785, 21.714], [1.696, 7.988, 15.002], [9.085, 4.334, 19.603], [5.516, 9.315, 21.911], [2.011, 6.79, 21.71], [3.899, 5.506, 19.964], [5.743, 8.636, 15.179], [7.256, 1.572, 23.698], [0.263, 9.628, 23.726], [0.26, 1.571, 23.687], [9.142, 9.933, 19.633], [3.763, 8.198, 22.19], [7.256, 6.83, 23.669], [7.166, 1.838, 17.409], [3.701, 8.708, 20.015], [0.161, 5.6, 19.991], [6.465, 1.112, 19.164], [9.003, 6.787, 21.711], [7.265, 9.627, 23.731], [5.802, 8.726, 18.17], [3.742, 7.765, 16.956], [3.865, 0.149, 18.389], [2.01, 5.538, 23.299], [5.893, 6.084, 18.51], [7.256, 2.944, 22.223], [0.498, 0.489, 19.568], [7.342, 7.336, 17.653], [9.008, 5.538, 23.301], [8.279, 8.686, 16.002], [5.622, 3.244, 17.855], [5.514, 0.276, 23.315], [2.014, 1.534, 21.735], [10.375, 8.289, 15.836], [9.011, 9.315, 21.909], [2.014, 0.276, 23.312], [9.033, 3.35, 17.811], [1.927, 9.862, 18.906], [4.14, 7.176, 18.785], [8.596, 5.941, 18.424], [0.986, 8.8, 17.575], [8.952, 8.396, 18.363], [8.922, 4.821, 15.66], [6.121, 2.47, 10.044], [0.213, 3.153, 20.089], [1.501, 9.888, 13.073], [2.468, 5.69, 16.162], [6.944, 0.759, 13.494], [7.748, 2.592, 15.343], [7.691, 6.967, 11.109], [1.973, 1.545, 11.331], [3.532, 2.349, 17.851], [0.194, 2.062, 18.154], [1.395, 6.258, 12.767], [3.685, 5.24, 13.617], [9.655, 7.168, 11.573], [3.297, 10.156, 14.948], [2.486, 1.745, 14.977]]}, "structure_after_r2SCAN": {"cell_angstrom": [10.5, 10.5, 29.0], "elements": "Si O Si Si Si O O Si O O Si O O O O O Si O Si O O O O Si O Si Si O O O O Si O O O Si Si Si O O O Si Si Si Si O Si O O O O O O Si O O Si O O O O O O O O O Si O O Si O O Hf Hf O O O O Hf O Hf O O O O O O O Hf O O O O Hf Hf O O O Hf Hf O O Hf Hf O O O Hf O O O O O O O Hf Hf O Hf O O O O O O O O Hf O Hf O Hf Hf O O Hf O Hf O Hf O Hf Hf O O O Sr Sr O O Sr O O In Sr In In O O O O In", "tags": "000101000001100001110101011000110100001110110110101011000011010011101011212221211122111211212222122122212211221122212211112211121211211221221111111111111111111111", "positions_angstrom": [[4.517, 4.554, 6.249], [3.075, 4.313, 6.942], [4.161, 9.939, 6.266], [4.425, 3.833, 13.069], [8.043, 7.101, 6.332], [0.861, 1.904, 13.609], [4.951, 3.144, 5.592], [3.866, 0.668, 8.747], [1.1, 3.578, 8.609], [8.564, 9.489, 8.697], [5.426, 1.963, 6.609], [7.662, 10.437, 11.094], [7.672, 8.732, 13.166], [9.339, 2.092, 8.337], [1.422, 2.11, 6.502], [8.844, 5.83, 5.735], [1.598, 0.598, 7.082], [3.601, 3.262, 15.731], [0.302, 0.391, 13.659], [6.411, 0.412, 8.995], [9.036, 8.365, 6.394], [9.72, 4.953, 12.869], [6.899, 2.22, 7.175], [7.268, 8.25, 14.731], [2.257, 0.732, 8.561], [5.112, 5.752, 11.124], [7.243, 9.752, 9.62], [7.51, 6.721, 7.829], [4.508, 1.939, 7.963], [8.569, 0.456, 6.44], [6.059, 6.446, 12.193], [10.313, 6.541, 12.805], [5.689, 4.797, 7.356], [5.805, 3.316, 13.764], [2.621, 10.382, 6.047], [6.006, 6.187, 8.128], [9.541, 4.578, 6.451], [8.461, 1.982, 6.956], [4.025, 0.969, 10.31], [5.672, 5.811, 9.628], [6.679, 8.304, 9.994], [9.264, 9.726, 7.23], [7.19, 2.461, 13.821], [3.021, 6.533, 12.624], [1.624, 3.633, 7.056], [9.972, 3.357, 10.605], [7.924, 10.282, 12.659], [5.227, 0.574, 5.794], [3.367, 2.643, 12.958], [0.638, 4.596, 6.191], [8.103, 2.952, 12.523], [5.017, 7.252, 7.407], [9.479, 0.199, 12.788], [2.51, 9.108, 13.906], [9.304, 4.631, 8.084], [4.519, 5.859, 5.258], [5.155, 7.275, 5.781], [0.322, 10.137, 7.275], [9.196, 0.961, 17.602], [0.176, 10.415, 15.158], [6.736, 7.377, 5.397], [7.258, 6.821, 15.599], [4.384, 8.617, 5.359], [4.37, 9.854, 7.906], [9.792, 7.209, 14.172], [4.896, 4.15, 11.502], [8.932, 4.101, 11.708], [8.979, 3.137, 5.934], [3.418, 8.047, 13.069], [10.008, 3.449, 8.969], [3.578, 6.325, 11.13], [7.974, 4.945, 10.778], [3.938, 3.108, 21.931], [2.195, 4.837, 19.509], [9.181, 1.697, 21.446], [3.94, 1.736, 23.405], [2.19, 4.226, 21.629], [2.301, 6.581, 18.319], [0.439, 3.112, 21.926], [7.461, 3.799, 19.897], [5.788, 10.12, 19.514], [0.16, 6.609, 16.56], [5.686, 1.698, 21.445], [3.936, 6.996, 23.376], [7.45, 8.821, 19.763], [0.442, 8.766, 19.836], [6.093, 0.754, 16.402], [2.193, 9.483, 21.617], [5.655, 4.473, 19.345], [3.927, 3.25, 19.707], [7.438, 4.556, 23.45], [2.062, 1.176, 17.187], [3.935, 4.554, 23.451], [0.441, 8.366, 21.897], [5.686, 5.704, 23.015], [9.186, 4.223, 21.634], [1.97, 3.908, 17.773], [3.944, 9.792, 23.435], [9.191, 0.442, 23.023], [0.313, 7.266, 18.496], [5.686, 4.224, 21.639], [0.44, 4.556, 23.444], [7.441, 8.363, 21.901], [4.793, 9.719, 16.214], [0.437, 6.996, 23.369], [5.684, 6.951, 21.423], [1.662, 8.154, 14.851], [9.263, 4.567, 19.419], [5.695, 9.481, 21.62], [2.19, 6.956, 21.419], [4.06, 5.684, 19.723], [5.776, 8.828, 14.831], [7.435, 1.738, 23.406], [0.442, 9.794, 23.435], [0.44, 1.737, 23.396], [9.201, 10.231, 19.254], [3.942, 8.364, 21.899], [7.435, 6.996, 23.378], [7.436, 1.933, 17.204], [3.897, 8.804, 19.75], [0.398, 5.763, 19.795], [7.232, 0.838, 19.058], [9.182, 6.952, 21.42], [7.445, 9.793, 23.44], [5.871, 8.872, 17.857], [3.881, 7.9, 16.641], [4.156, 0.352, 18.333], [2.19, 5.704, 23.008], [6.064, 6.231, 18.267], [7.435, 3.11, 21.932], [0.534, 0.661, 19.344], [7.532, 7.64, 17.602], [9.188, 5.704, 23.01], [8.29, 8.994, 15.739], [5.875, 3.226, 17.79], [5.693, 0.442, 23.024], [2.194, 1.7, 21.444], [10.384, 8.528, 15.801], [9.19, 9.481, 21.618], [2.194, 0.442, 23.021], [9.182, 3.599, 17.633], [2.082, 10.104, 18.769], [4.275, 7.3, 18.478], [8.767, 6.255, 18.399], [1.309, 8.962, 17.423], [9.308, 8.711, 17.884], [8.959, 5.067, 15.57], [6.156, 2.213, 10.345], [0.401, 3.336, 19.82], [1.531, 10.01, 12.907], [2.483, 5.871, 15.922], [6.993, 0.874, 13.453], [7.88, 2.732, 15.25], [7.748, 7.045, 11.153], [1.972, 1.724, 11.199], [3.783, 2.459, 17.656], [0.403, 2.288, 17.915], [1.434, 6.28, 12.764], [3.725, 5.3, 13.548], [9.755, 7.236, 11.483], [3.354, 10.268, 14.744], [2.586, 1.813, 14.815]]}, "run_times": ["melt and quench of 2 cells with the learned potential PET-MAD, 64 runs (162 atoms): 3,182 to 5,678 s each on 4 vCPUs (AMD EPYC, Intel Xeon).", "r²SCAN relaxation, 128 runs (162 atoms): 132 to 921 s each on 16 vCPUs (AMD EPYC, Intel Xeon).", "HSE06 single point, 4 runs (162 atoms): 503 to 770 s each on 16 vCPUs (AMD EPYC)."]}